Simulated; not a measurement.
{"formula": "Y2Mo3O12", "space_group": "Pba2", "property": "surface energy and band edges", "of": {"face": "(0 1 0)", "termination": "half a plane of O, with half a plane of Y2Mo2O4 at 1.65 Å, 2 O at 2.91 Å, 2 O at 3.02 Å, O at 3.18 Å, O at 3.29 Å, half a plane of O at 3.48 Å and YO2 at 3.65 Å beneath it as cut"}, "method": {"name": "r²SCAN on a slab", "program": "dft"}, "notes": ["The cut isn't flat, but goes round some atoms.", "The cut breaks 9.1 Y–O (2.24 to 2.43 Å) bonds per nm², for the two new faces together.", "The slab is bare and stoichiometric. A learned potential (PET-OMat) chose its cut and starting positions, from which r²SCAN relaxed it, with its middle held.", "The remaining notes are on the crystal's structure and ground state.", "A real form can lie above another if it is made at high pressure or temperature. DFT can also misrank two forms, as r²SCAN puts rutile above anatase, and hcp Co above bcc.", "In a wide-gap oxide of Ti, V, Nb, Ta, Mo or W, the gap in r²SCAN is typically 0 to 15% below the measured edge of absorption, by our tests."], "caution": "Some of these results are doubtful; see the notes after them.", "structure": {"cell": {"a": 10.319, "b": 10.353, "c": 10.601}, "sites": [["Y", "4c", 0.0067, 0.1876, 0], ["Y", "4c", 0.1878, 0.5038, 0.4744], ["Mo", "4c", 0.0026, 0.7937, 0.38], ["Mo", "4c", 0.205, 0.5119, 0.0936], ["Mo", "4c", 0.2422, 0.7563, 0.7368], ["O", "4c", 0.0065, 0.3726, 0.4284], ["O", "4c", 0.0224, 0.1951, 0.2166], ["O", "4c", 0.1188, 0.1168, 0.4566], ["O", "4c", 0.1141, 0.3854, 0.0278], ["O", "4c", 0.122, 0.8291, 0.8306], ["O", "4c", 0.1279, 0.9945, 0.0476], ["O", "4c", 0.1446, 0.1807, 0.837], ["O", "4c", 0.1546, 0.665, 0.0419], ["O", "4c", 0.1589, 0.8475, 0.4185], ["O", "4c", 0.1695, 0.6421, 0.6363], ["O", "4c", 0.1823, 0.3746, 0.6427], ["O", "4c", 0.1921, 0.5105, 0.2583]], "relaxed_in": "r²SCAN", "starting_structure": "a measured one from the Crystallography Open Database", "slab": {"atoms": 136, "thickness_A": 20.7, "surface_cell": {"a": 10.32, "b": 10.6, "gamma": 90.0}}}, "values": {"surface_energy_J_per_m2": null, "ionisation_energy_eV": null, "electron_affinity_eV": null}, "ground_state": {"method": "r²SCAN", "program": "dft", "energy_above_hull_meV_per_atom": 7, "magnetic_order": "none"}, "notes_on_the_results": {"notes": ["More than 3.5 Å below the face, neighbouring atoms move 0.5 Å against each other as the slab relaxes, so it may no longer be a piece of this crystal. So its figures are unreliable, and none is given as a value.", "The remaining notes are on the crystal's structure and ground state.", "The crystal lies 7 meV per atom above another structure of this formula, one built by analogy with a form of Sm₂Mo₃O₁₂, in space group C2/c."], "on_the_method": {"known_error": "None applies, since it gives no value."}}, "run_times": {"this_property": ["The learned potential PET-OMat, first guess at the structure, which DFT may not use (68 atoms): 15 s on 4 vCPUs (Intel Xeon).", "The learned potential PET-OMat, screening and relaxations of candidate slabs, 5 runs: from 1.7 min (at most 128 atoms, 1 face) to 16 min (at most 200 atoms, 4 faces) on 16 vCPUs, summing to 31 min.", "r²SCAN single point, 11 runs: from 16 s (68 atoms, 12 k-points) to 64 s (136 atoms, 4 k-points, cell with vacuum) on 16 vCPUs (AMD EPYC), summing to 6.4 min.", "r²SCAN single point (68 atoms, 12 k-points): 84 s on 4 vCPUs (Intel Xeon).", "r²SCAN relaxation in a fixed cell, 6 runs (4 k-points, cell with vacuum): from 34 s (68 atoms, 6 steps) to 2.1 min (136 atoms, 7 steps) on 16 vCPUs, summing to 7.8 min.", "r²SCAN single point with band energies, 4 runs: from 15 s (68 atoms, 8 k-points, bands at 1 k-point) to 3.2 min (136 atoms, 4 k-points, bands at 12 k-points, cell with vacuum) on 16 vCPUs (AMD EPYC), summing to 8.9 min.", "r²SCAN single point with band energies (68 atoms, 4 k-points, bands at 1 k-point): 35 s on 4 vCPUs (AMD EPYC).", "HSE06 single point with band energies (68 atoms, 4 k-points, bands at 2 k-points): 37 s on 32 vCPUs (AMD EPYC).", "HSE06 single point, 2 runs (68 atoms, 4 k-points, cell with vacuum): 3.5 to 5.2 min each on 16 vCPUs.", "Together these used 17 vCPU-hours.", "These runs were for 3 cuts of its faces together."]}}